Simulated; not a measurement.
{"material": "Cu(111) on LaOCl(001) (matlockite structure)", "family": "metal films on oxides and halides", "design": {"metal": "Cu(111)", "substrate": "LaOCl(001)"}, "interface": "Cu(111) on LaOCl(001) (matlockite structure)", "metal_structure": "fcc", "model": "A clean film on a clean face, at 0 K. It is strained to a common cell with at least six of its atoms to a layer, and never to a smaller one or a multiple of that, even where the two lattices match, so it usually meets the face at many different sites. The work of adhesion is the work to part them, or twice the metal's surface energy if that is less. The contact angle follows from it by the Young–Dupré equation.", "method": "r²SCAN+rVV10 with PAW at 450 eV, in the DFT code. The learned potential PET-MAD searched for the face's reconstruction and the film's placing, and DFT relaxed the lowest that it found, with the ceramic's lower half held and the film's outer layers rigid. There is no dipole correction. Each material's crystal and surface energy, and an insulator's band edges, were calculated once beforehand, and aren't among this design's timed runs.", "check_against_measurements": {"summary": "The work of adhesion was compared with published wetting, mostly read at second hand (Harding 1970, Ogino 1973, Li 1992, Gladkikh 2015, and others). Nearly all is of liquid drops, whose works were divided by 0.78, the median ratio of the liquids' measured tensions to the calculated surface energies. On 46 pairs, changes were 0.73 J/m² off, against 0.84 for predicting none, but changes of substrate alone were no better than predicting none, and Fe, Co and Ni on silica came out about 1 J/m² too low. So the least change is supported only for a change of metal. A single contact angle, fitted to all pairs, does better, at 0.60. Pairs that reacted in the laboratory were left out, though some are allowed here, such as Ti on MgO. The angle was not scored, and the height and the barrier are unchecked. Three pairs that were found later, on Y₂O₃ and BaTiO₃, were missed by 0.4 to 0.6 J/m², and leave those figures nearly as they are. Only 16 of the listed crystals were compared, so the rest are unchecked, as are films of Sb, Bi and compounds.", "properties": {"work of adhesion": {"bar": "missed, with an error in a change of 0.73 J/m² where at most 0.45 was allowed, and 73% of signs right where 80% were needed", "least_change_taken_as_resolved": "0.8 J/m²"}}, "failed": {"a work of adhesion's change between two substrates": "an error in a change of 0.68 J/m², against a bar of 0.45 and 0.60 for predicting no change"}}, "work_of_adhesion_J_per_m2": 0.45, "work_to_part_J_per_m2": 0.45, "work_to_part_before_sides_relax_J_per_m2": 0.47, "work_to_part_by_PET_MAD_J_per_m2": 0.2, "given_back_as_sides_relax_J_per_m2": {"film": 0.01, "ceramic": 0.01}, "contact_angle_degrees": 139, "metal_surface_energy_J_per_m2": 1.85, "ceramic_surface_energy_mean_of_both_faces_J_per_m2": 0.38, "first_layer_above_highest_ceramic_atom_angstrom": 2.65, "first_layer_to_nearest_ceramic_atom": {"Cu–Cl": {"least_angstrom": 2.65, "mean_angstrom": 3.12, "film_atoms": 15, "film_atoms_near_the_least": 6, "near_means_within_angstrom": 0.35}, "Cu–La": {"least_angstrom": 4.05, "mean_angstrom": 4.31, "film_atoms": 15, "film_atoms_near_the_least": 8, "near_means_within_angstrom": 0.35}, "Cu–O": {"least_angstrom": 5.21, "mean_angstrom": 5.32, "film_atoms": 15, "film_atoms_near_the_least": 15, "near_means_within_angstrom": 0.35}}, "in_the_top_angstrom_of_a_cell_of_the_bare_face": "1 Cl", "area_angstrom2": 84.1, "film_principal_strains": [0.0302, -0.0087], "angle_as_laid_between_film_shortest_in_plane_bond_and_face_shortest_repeat_degrees": 12.5, "k_mesh": [3, 3, 1], "electron_barrier_with_HSE06_edges_eV": 1.78, "ceramic_HSE06_gap_on_its_mesh_eV": 5.64, "barrier_range_over_the_middle_atoms_eV": 0.09, "barrier_definition": "The bulk's HSE06 conduction edge, lined up on the electrostatic potential at the slab's middle atoms, less the slab's r²SCAN+rVV10 Fermi level. The range is the span of those atoms' line-ups. That span is between single sites of a thin, relaxed slab, and isn't the mean's error. In 173 test designs the innermost atoms alone moved the mean by at most about 0.25 eV.", "bulk_HSE06_and_r2SCAN_edges_seconds_on_16_CPUs": 13, "crystals": ["LaOCl is indexed in P4/nmm, with a = 4.102 Å, c = 6.897 Å, as DFT relaxed it. It started from the Crystallography Open Database's entry 2101549, which PET-MAD relaxed first."], "structure_relaxed_by_PET_MAD": {"cell_angstrom": [[4.102, 8.203, 0.0], [-8.203, 4.102, 0.0], [0.0, 0.0, 31.848]], "elements": ["Cl", "Cl", "Cl", "Cl", "Cl", "La", "La", "La", "La", "La", "O", "O", "O", "O", "O", "O", "O", "O", "O", "O", "La", "La", "La", "La", "La", "Cl", "Cl", "Cl", "Cl", "Cl", "Cl", "Cl", "Cl", "Cl", "Cl", "La", "La", "La", "La", "La", "O", "O", "O", "O", "O", "O", "O", "O", "O", "O", "La", "La", "La", "La", "La", "Cl", "Cl", "Cl", "Cl", "Cl", "Cu", "Cu", "Cu", "Cu", "Cu", "Cu", "Cu", "Cu", "Cu", "Cu", "Cu", "Cu", "Cu", "Cu", "Cu", "Cu", "Cu", "Cu", "Cu", "Cu", "Cu", "Cu", "Cu", "Cu", "Cu", "Cu", "Cu", "Cu", "Cu", "Cu", "Cu", "Cu", "Cu", "Cu", "Cu", "Cu", "Cu", "Cu", "Cu", "Cu", "Cu", "Cu", "Cu", "Cu", "Cu", "Cu", "Cu", "Cu", "Cu", "Cu", "Cu", "Cu", "Cu", "Cu", "Cu", "Cu", "Cu", "Cu", "Cu", "Cu"], "positions_angstrom": [[-2.052, 4.1, 5.5], [-2.052, 8.202, 5.5], [-6.153, 4.1, 5.5], [2.05, 4.1, 5.5], [2.05, 8.202, 5.5], [-4.103, 6.151, 6.896], [-4.103, 10.253, 6.896], [-0.002, 2.05, 6.896], [-0.002, 6.151, 6.896], [-0.002, 10.253, 6.896], [-4.103, 4.1, 8.108], [-4.103, 8.202, 8.108], [4.1, 8.202, 8.108], [-0.002, 4.1, 8.108], [-0.002, 8.202, 8.108], [-2.052, 6.151, 8.108], [-2.052, 10.253, 8.108], [-6.154, 6.151, 8.108], [2.049, 6.151, 8.108], [-2.052, 2.05, 8.108], [-2.052, 4.1, 9.319], [-2.052, 8.202, 9.319], [-6.154, 4.1, 9.319], [2.049, 4.1, 9.319], [2.049, 8.202, 9.319], [-4.102, 6.152, 10.651], [-4.102, 10.254, 10.651], [0.0, 2.051, 10.651], [0.0, 6.152, 10.651], [-4.102, 2.051, 10.651], [-2.049, 4.098, 12.508], [-2.044, 8.211, 12.51], [-6.154, 4.094, 12.51], [2.054, 4.108, 12.508], [2.053, 8.203, 12.513], [-4.096, 6.153, 13.822], [-4.097, 10.257, 13.841], [0.005, 2.045, 13.83], [0.004, 6.159, 13.832], [0.005, 10.249, 13.841], [-4.092, 4.103, 15.055], [-4.094, 8.203, 15.057], [4.109, 8.2, 15.086], [0.008, 4.103, 15.053], [0.008, 8.208, 15.087], [-2.047, 6.159, 15.055], [-2.042, 10.253, 15.082], [-6.142, 6.146, 15.051], [2.051, 6.158, 15.072], [-2.034, 2.044, 15.07], [-2.041, 4.108, 16.253], [-2.054, 8.202, 16.275], [-6.136, 4.106, 16.269], [2.053, 4.097, 16.253], [2.058, 8.204, 16.276], [-4.105, 6.154, 17.636], [-4.139, 10.178, 17.649], [0.084, 2.07, 17.646], [-0.07, 6.137, 17.643], [0.066, 10.328, 17.647], [2.907, 11.927, 20.262], [2.374, 9.442, 20.274], [5.953, 15.225, 20.274], [5.422, 12.739, 20.255], [1.014, 13.561, 20.213], [0.464, 11.093, 20.175], [-0.084, 8.633, 20.26], [3.502, 14.371, 20.156], [-0.89, 15.201, 20.206], [-1.473, 12.728, 20.254], [-1.991, 10.28, 20.27], [1.598, 16.04, 20.242], [4.823, 10.289, 20.159], [-3.904, 11.93, 20.265], [-0.342, 17.672, 20.166], [3.954, 12.983, 22.253], [3.414, 10.52, 22.26], [2.858, 8.055, 22.283], [6.428, 13.792, 22.256], [2.046, 14.602, 22.234], [1.466, 12.145, 22.24], [0.937, 9.699, 22.267], [4.483, 15.421, 22.259], [0.118, 16.256, 22.235], [-0.419, 13.804, 22.258], [-0.964, 11.337, 22.26], [2.583, 17.078, 22.276], [-2.346, 15.414, 22.232], [-2.892, 12.985, 22.257], [-3.442, 10.504, 22.267], [4.967, 14.023, 24.292], [4.42, 11.562, 24.292], [3.873, 9.102, 24.292], [3.326, 6.641, 24.292], [3.053, 15.664, 24.292], [2.506, 13.203, 24.292], [1.959, 10.742, 24.292], [1.412, 8.281, 24.292], [1.139, 17.304, 24.292], [0.592, 14.844, 24.292], [0.045, 12.383, 24.292], [-0.502, 9.922, 24.292], [-1.322, 16.484, 24.292], [-1.869, 14.023, 24.292], [-2.416, 11.562, 24.292], [2.962, 11.836, 26.348], [2.415, 9.375, 26.348], [5.969, 15.117, 26.348], [5.422, 12.656, 26.348], [1.048, 13.476, 26.348], [0.501, 11.016, 26.348], [-0.046, 8.555, 26.348], [3.508, 14.297, 26.348], [-0.866, 15.117, 26.348], [-1.413, 12.656, 26.348], [-1.96, 10.195, 26.348], [1.594, 15.937, 26.348], [4.876, 10.195, 26.348], [-3.874, 11.836, 26.348], [-0.32, 17.578, 26.348]]}, "structure_relaxed_by_DFT": {"cell_angstrom": [[4.102, 8.203, 0.0], [-8.203, 4.102, 0.0], [0.0, 0.0, 31.848]], "elements": ["Cl", "Cl", "Cl", "Cl", "Cl", "La", "La", "La", "La", "La", "O", "O", "O", "O", "O", "O", "O", "O", "O", "O", "La", "La", "La", "La", "La", "Cl", "Cl", "Cl", "Cl", "Cl", "Cl", "Cl", "Cl", "Cl", "Cl", "La", "La", "La", "La", "La", "O", "O", "O", "O", "O", "O", "O", "O", "O", "O", "La", "La", "La", "La", "La", "Cl", "Cl", "Cl", "Cl", "Cl", "Cu", "Cu", "Cu", "Cu", "Cu", "Cu", "Cu", "Cu", "Cu", "Cu", "Cu", "Cu", "Cu", "Cu", "Cu", "Cu", "Cu", "Cu", "Cu", "Cu", "Cu", "Cu", "Cu", "Cu", "Cu", "Cu", "Cu", "Cu", "Cu", "Cu", "Cu", "Cu", "Cu", "Cu", "Cu", "Cu", "Cu", "Cu", "Cu", "Cu", "Cu", "Cu", "Cu", "Cu", "Cu", "Cu", "Cu", "Cu", "Cu", "Cu", "Cu", "Cu", "Cu", "Cu", "Cu", "Cu", "Cu", "Cu", "Cu", "Cu"], "positions_angstrom": [[-2.052, 4.1, 5.5], [-2.052, 8.202, 5.5], [-6.153, 4.1, 5.5], [2.05, 4.1, 5.5], [2.05, 8.202, 5.5], [-4.103, 6.151, 6.896], [-4.103, 10.253, 6.896], [-0.002, 2.05, 6.896], [-0.002, 6.151, 6.896], [-0.002, 10.253, 6.896], [-4.103, 4.1, 8.108], [-4.103, 8.202, 8.108], [4.1, 8.202, 8.108], [-0.002, 4.1, 8.108], [-0.002, 8.202, 8.108], [-2.052, 6.151, 8.108], [-2.052, 10.253, 8.108], [-6.154, 6.151, 8.108], [2.049, 6.151, 8.108], [-2.052, 2.05, 8.108], [-2.052, 4.1, 9.319], [-2.052, 8.202, 9.319], [-6.154, 4.1, 9.319], [2.049, 4.1, 9.319], [2.049, 8.202, 9.319], [-4.102, 6.152, 10.651], [-4.102, 10.254, 10.651], [0.0, 2.051, 10.651], [0.0, 6.152, 10.651], [-4.102, 2.051, 10.651], [-2.048, 4.099, 12.479], [-2.047, 8.204, 12.479], [-6.153, 4.099, 12.48], [2.051, 4.103, 12.479], [2.052, 8.202, 12.481], [-4.099, 6.152, 13.803], [-4.101, 10.254, 13.811], [0.002, 2.051, 13.809], [0.003, 6.152, 13.809], [0.004, 10.253, 13.811], [-4.099, 4.103, 15.021], [-4.1, 8.202, 15.019], [4.103, 8.202, 15.032], [0.002, 4.102, 15.025], [0.003, 8.203, 15.03], [-2.05, 6.153, 15.022], [-2.049, 10.254, 15.026], [-6.148, 6.151, 15.021], [2.049, 6.154, 15.031], [-2.044, 2.049, 15.029], [-2.05, 4.104, 16.24], [-2.051, 8.201, 16.238], [-6.147, 4.103, 16.237], [2.055, 4.098, 16.24], [2.053, 8.203, 16.244], [-4.101, 6.156, 17.562], [-4.109, 10.227, 17.557], [0.031, 2.063, 17.563], [-0.026, 6.145, 17.566], [0.016, 10.274, 17.551], [2.908, 11.933, 20.234], [2.372, 9.45, 20.237], [5.946, 15.23, 20.24], [5.408, 12.747, 20.236], [1.02, 13.566, 20.199], [0.473, 11.118, 20.182], [-0.087, 8.645, 20.224], [3.48, 14.385, 20.145], [-0.903, 15.214, 20.193], [-1.464, 12.738, 20.245], [-1.992, 10.289, 20.24], [1.58, 16.044, 20.244], [4.842, 10.294, 20.158], [-3.905, 11.937, 20.23], [-0.357, 17.667, 20.168], [3.95, 12.986, 22.226], [3.407, 10.521, 22.228], [2.859, 8.059, 22.245], [6.417, 13.802, 22.231], [2.041, 14.611, 22.218], [1.475, 12.153, 22.226], [0.934, 9.699, 22.234], [4.484, 15.426, 22.227], [0.115, 16.259, 22.223], [-0.422, 13.807, 22.23], [-0.966, 11.337, 22.236], [2.585, 17.085, 22.244], [-2.347, 15.425, 22.219], [-2.896, 12.985, 22.232], [-3.445, 10.509, 22.233], [4.968, 14.017, 24.262], [4.421, 11.556, 24.262], [3.874, 9.095, 24.262], [3.328, 6.634, 24.262], [3.054, 15.657, 24.262], [2.507, 13.196, 24.262], [1.96, 10.736, 24.262], [1.414, 8.275, 24.262], [1.14, 17.298, 24.262], [0.593, 14.837, 24.262], [0.046, 12.376, 24.262], [-0.5, 9.915, 24.262], [-1.321, 16.478, 24.262], [-1.868, 14.017, 24.262], [-2.414, 11.556, 24.262], [2.963, 11.829, 26.318], [2.416, 9.368, 26.318], [5.971, 15.11, 26.318], [5.424, 12.65, 26.318], [1.049, 13.47, 26.318], [0.502, 11.009, 26.318], [-0.045, 8.548, 26.318], [3.51, 14.29, 26.318], [-0.865, 15.11, 26.318], [-1.412, 12.65, 26.318], [-1.959, 10.189, 26.318], [1.596, 15.931, 26.318], [4.877, 10.189, 26.318], [-3.873, 11.829, 26.318], [-0.318, 17.571, 26.318]]}, "run_times": ["search of a film's placings with PET-MAD (120 atoms): 77 s on 16 vCPUs (AMD EPYC).", "r²SCAN+rVV10 relaxation of a slab, 5 runs (60 to 120 atoms): 26 to 1,163 s each on 16 vCPUs (AMD EPYC).", "r²SCAN+rVV10 levels of a slab (120 atoms): 170 s on 16 vCPUs (Intel Xeon)."]}